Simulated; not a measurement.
{"formula": "CaSn5Te6", "space_group": "C2/m", "property": "orbital make-up of the electronic states", "method": {"name": "r²SCAN+rVV10, with Löwdin's projections of the states", "program": "our DFT code", "known_error": "In our tests on 61 crystals, our DFT code and VASP agreed within 0.05 eV on a centre and 1 point on a share nine times in ten, but another choice of orbitals often changes a share by 10 to 60% of itself, and typically moves a centre by 0.1 eV, or by 0.3 for an early metal's d and 0.7 for a metal's p."}, "notes": ["Our DFT code projects the states on free atoms' orbitals, made orthogonal by Löwdin's method, and our own script averages over energy, so counts and shares are approximate.", "A shell's centre is the mean energy of the middle 80% of its filled states, over all its element's atoms, and its marks are the means around their 10% and 90% points. Its count includes its share of the bonds, so a formally empty shell has one too.", "Energies are from the valence-band top, and states are counted down to −17 eV. A shell may have gaps between its marks, so its centre is a mean and needn't be a level. Weight in a distant band can pull a mark far out, and the centre too.", "The shares of the highest filled and the lowest empty state are means over any states that are degenerate with them. Those within 0.3 eV can differ, since a flatter band nearby can outweigh that state.", "The rest of the states lies in shells that aren't named, such as most elements' outer s, or in no orbital, as between the atoms. Most metals' empty p shells aren't projected on, so their neighbours' counts and shares take in part of that weight.", "The empty d shell of Ca is projected on for the shares, and not for the counts.", "The d shell of Ca is wide enough to take in part of the neighbours' states, so its weight in the filled states can be too high.", "These states are calculated without spin–orbit coupling, which would split Sn 5p and Te 5p, and could mix or swap the make-up of the band edges.", "The remaining notes are on the crystal's structure and ground state.", "The ground state's two gaps alone don't show whether spin–orbit coupling has inverted the bands.", "Without spin–orbit coupling, a narrow gap in r²SCAN+rVV10 of a compound of Sb, Te, Hg or Tl can be too wide as well as too narrow.", "With spin–orbit coupling a gap in r²SCAN+rVV10 is usually too narrow, unless the bands are inverted, so it needn't be nearer the real one than the gap without."], "structure": {"cell": {"a": 7.772, "b": 13.464, "c": 7.777, "beta": 109.44}, "sites": [["Ca", "2a", 0, 0, 0], ["Sn", "2d", 0, 0.5, 0.5], ["Sn", "4g", 0, 0.3319, 0], ["Sn", "4h", 0, 0.1641, 0.5], ["Te", "4i", 0.2506, 0, 0.7516], ["Te", "8j", 0.2498, 0.1667, 0.2497]], "relaxed_in": "r²SCAN+rVV10", "starting_structure": "a calculated one from the Alexandria database"}, "values": {"filled_shells": {"Sn 5s": {"electrons_per_atom": 1.9, "centre_eV": -6.38, "lower_mark_eV": -9.4, "upper_mark_eV": -1.1}, "Sn 5p": {"electrons_per_atom": 1.9, "centre_eV": null, "lower_mark_eV": null, "upper_mark_eV": -1.6}, "Te 5s": {"electrons_per_atom": 1.8, "centre_eV": -11.53, "lower_mark_eV": -12.3, "upper_mark_eV": -8.3}, "Te 5p": {"electrons_per_atom": 4.5, "centre_eV": -2.91, "lower_mark_eV": -6.0, "upper_mark_eV": -1.1}}, "shares_within_0.3_eV_of_the_valence_band_top_percent": {"Te 5p": 50, "Sn 5s": 28, "Sn 5p": 12, "Ca 3d": 5, "Te 5s": 2, "the rest": 3}, "shares_within_0.3_eV_of_the_conduction_band_bottom_percent": {"Sn 5p": 78, "Te 5s": 12, "Te 5p": 5, "Sn 5s": 1, "Ca 3d": 1, "the rest": 4}, "shares_of_the_highest_filled_state_percent": {"Te 5p": 52, "Sn 5s": 33, "Ca 3d": 9, "Sn 5p": 2, "Te 5s": 2, "the rest": 2}, "shares_of_the_lowest_empty_state_percent": {"Sn 5p": 75, "Te 5s": 20, "Te 5p": 1, "the rest": 4}}, "ground_state": {"method": "r²SCAN+rVV10", "program": "our DFT code", "energy_above_hull_meV_per_atom": 21, "magnetic_order": "none"}, "notes_on_the_results": {"notes": ["Part of Sn 5p lies far down, among the s bands, which pull its lower mark down to −10.9 eV, and can pull its centre too, which comes out at −4.08 eV, so neither is given as a value."]}, "run_times": {"this_property": ["Our DFT code, r²SCAN+rVV10 single point with density of states, 2 runs (12 atoms, 100 k-points, 648-point k-mesh for the density of states): 47 to 70 s each on 16 vCPUs (AMD EPYC).", "Of these, the runs added for the analysis of the shells (methods run: r²SCAN+rVV10) used 19 vCPU-minutes.", "Of these, the runs added for the analysis of the band edges (methods run: r²SCAN+rVV10) used 13 vCPU-minutes.", "A calculation may also rest on runs that weren't added for it."]}}